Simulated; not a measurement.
{"formula": "Sr2Ca7Mg2", "space_group": "C2/m", "property": "orbital make-up of the electronic states", "method": {"name": "r²SCAN, with Löwdin's projections of the states", "program": "our DFT code", "known_error": "In our tests on 61 crystals, our DFT code and VASP agreed within 0.05 eV on a centre and 1 point on a share nine times in ten, but another choice of orbitals often changes a share by 10 to 60% of itself, and typically moves a centre by 0.1 eV, or by 0.3 for an early metal's d and 0.7 for a metal's p."}, "notes": ["Our DFT code projects the states on free atoms' orbitals, made orthogonal by Löwdin's method, and our own script averages over energy, so counts and shares are approximate.", "Densities of states are of both spins, and are converged to about 5%, except beside narrow peaks and in dips. Those at the Fermi level are averaged over about 0.1 eV, so beside a steep edge they take in its tail.", "The rest of the states lies in shells that aren't named, such as most elements' outer s, or in no orbital, as between the atoms. Most metals' empty p shells aren't projected on, so their neighbours' counts and shares take in part of that weight.", "The empty d shells of Sr and Ca are projected on for the shares, and not for the counts.", "The d shells of Sr and Ca are wide enough to take in part of the neighbours' states, so their weight at the Fermi level can be too high."], "values": {"states_at_the_fermi_level_per_eV_per_atom": 1.1, "mean_states_per_eV_per_atom_in_ranges_from_the_fermi_level": {"−1.5 to 0 eV": 0.73, "−0.3 to 0 eV": 0.99, "0 to 0.3 eV": 1.25, "0 to 1.5 eV": 1.32}, "shares_at_the_fermi_level_percent": {"Ca 3d": 48, "Sr 4d": 21, "the rest": 31}, "states_at_the_fermi_level_per_eV_per_atom_of_its_element": {"Sr 4d": 1.27, "Ca 3d": 0.83}}, "structure": {"cell": {"a": 8.092, "b": 10.522, "c": 10.78, "beta": 95.93}, "sites": [["Sr", "4g", 0, 0.2823, 0], ["Ca", "2c", 0, 0, 0.5], ["Ca", "4i", 0.2398, 0, 0.2073], ["Ca", "8j", 0.1162, 0.3153, 0.3556], ["Mg", "4i", 0.18, 0, 0.8462]], "relaxed_in": "r²SCAN", "starting_structure": "a calculated one from the Alexandria database"}, "ground_state": {"method": "r²SCAN", "program": "our DFT code", "energy_above_hull_meV_per_atom": 91, "magnetic_order": "none"}, "notes_on_the_results": {"notes": ["This analysis names no shell of its elements.", "Within 1.5 eV of the Fermi level the density of states, per eV and atom and averaged over about 0.1 eV, is highest (1.74) at +1.20 eV. Within 1.5 eV of the Fermi level it is lowest (0.51) at −1.35 eV."]}, "run_times": {"this_property": ["Our DFT code, r²SCAN single point with density of states (11 atoms, 144 k-points, 726-point k-mesh for the density of states): 65 s on 16 vCPUs (AMD EPYC)."]}}